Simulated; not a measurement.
{"formula": "TiTaRh", "space_group": "C2/m", "property": "Bader charges", "method": {"name": "r²SCAN, with Bader's analysis of the density", "program": "our DFT code", "known_error": "In our tests on over 100 crystals, our DFT code's and VASP's mean charges of an element differed by 0.01 e in the median, and by about 0.3 e at most, in perchlorates, where our DFT code's match a calculation with all the electrons."}, "notes": ["Sites are numbered by element in the order of the structure's list, and are given only where an element's atoms differ by 0.05 e or more.", "A Bader charge is not an oxidation state: in a salt it's usually smaller, and in an alloy it also counts how the atoms share the space.", "Our own script averages the atoms' charges, and gives any maximum of the density on a bond between two like atoms of a non-metal or metalloid to those atoms.", "Electrons between the atoms, as in an electride, count as an atom's unless the density has a maximum there.", "The values leave out spin–orbit coupling."], "structure": {"cell": {"a": 10.267, "b": 3.148, "c": 6.234, "beta": 107.72}, "sites": [["Ti", "4i", 0.3402, 0, 0.1667], ["Ta", "4i", 0.3366, 0, 0.671], ["Rh", "2a", 0, 0, 0], ["Rh", "2c", 0, 0, 0.5]], "relaxed_in": "r²SCAN", "starting_structure": "a calculated one from the Alexandria database"}, "values": {"mean_charges_e": {"Ti": 1.2, "Ta": 0.23, "Rh": -1.43}, "charges_of_unlike_sites_e": {"Rh1": -1.5, "Rh2": -1.36}, "mean_basin_volumes_Å3": {"Ti": 10.7, "Ta": 17.5, "Rh": 19.8}}, "ground_state": {"method": "r²SCAN", "program": "our DFT code", "energy_above_hull_meV_per_atom": 67, "magnetic_order": "none"}, "run_times": {"this_property": ["Our DFT code, r²SCAN single point with Bader charges (6 atoms, 972 k-points): 34 s on 4 vCPUs (AMD EPYC)."]}}